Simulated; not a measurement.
{"formula": "Tl2MgCdBr6", "space_group": "R-3", "property": "effective masses", "method": {"name": "r²SCAN+rVV10 without spin–orbit coupling or phonons, as the bare bands' conductivity masses, averaged over each edge's carriers at 300 K", "program": "The DFT code and BoltzTraP2 26.3.1", "known_error": "In our tests against HSE06 with spin–orbit coupling, r²SCAN's mean masses were 8% off for the electrons of 12 semiconductors and 13% off for the holes of nine, which were mostly too light."}, "notes": ["A carrier's mass is the harmonic mean over directions.", "The distance to the next band is the least at one k-point, among the states within 0.1 eV of the edge.", "Spin–orbit coupling on its heavy atoms can change the masses markedly.", "Coordinates of k are in the reciprocal axes of the conventional cell.", "The remaining notes are on the crystal's structure and ground state.", "Without spin–orbit coupling, the gap in r²SCAN+rVV10 of a halide of Tl or Pb is typically about 10% too narrow."], "structure": {"cell": {"a": 7.588, "c": 17.92}, "sites": [["Tl", "6c", 0, 0, 0.2473], ["Mg", "3a", 0, 0, 0], ["Cd", "3b", 0, 0, 0.5], ["Br", "18f", 0.0079, 0.4357, 0.7494]], "relaxed_in": "r²SCAN+rVV10", "starting_structure": "a calculated one from the Alexandria database"}, "values": {"electron_mass_mₑ": 0.51, "electron_masses_by_direction_mₑ": {"in the ab plane": 0.58, "along c": 0.41}, "electron_density_of_states_mass_mₑ": 0.52, "effective_density_of_conduction_states_at_300_K_per_cm3": 9.3e+18, "conduction_bottom_at": "Γ", "distance_to_the_next_conduction_band_eV": 2.75, "hole_mass_mₑ": 1.7, "hole_masses_by_direction_mₑ": {"in the ab plane": 1.5, "along c": 2.2}, "hole_density_of_states_mass_mₑ": 5.4, "effective_density_of_valence_states_at_300_K_per_cm3": 3.2e+20, "valence_top_at": "near k = (0, 0.22, 0.94)", "distance_to_the_next_valence_band_eV": 0.0}, "ground_state": {"method": "r²SCAN+rVV10", "program": "dft", "energy_above_hull_meV_per_atom": 53, "magnetic_order": "none"}, "notes_on_the_results": {"notes": ["The remaining notes are on the crystal's structure and ground state.", "The crystal's relaxation began in space group R3 with 10 atoms in the primitive cell, and ended within 0.03 Å of the higher symmetry of space group R-3."]}, "run_times": {"this_property": ["r²SCAN+rVV10 single point with band energies, 2 runs (10 atoms, 3×3×3 k-mesh): 9 s (bands at 1 k-point) and 13 s (bands at 40 k-points) on 4 vCPUs (Intel Xeon).", "r²SCAN+rVV10 single point with band energies, 5 runs (10 atoms, 3×3×3 k-mesh): from 6 s (bands at 66 k-points) to 20 s (bands at 320 k-points) on 16 vCPUs (Intel Xeon), summing to 69 s.", "BoltzTraP2, band interpolation and Boltzmann transport (10 atoms, 4 bands, 606 irreducible k-points): 22 s on 4 vCPUs (AMD EPYC).", "Together these used 21 vCPU-minutes."]}}